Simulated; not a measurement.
{"formula": "MgPd2Si", "space_group": "Cmcm", "property": "orbital make-up of the electronic states", "method": {"name": "r²SCAN, with Löwdin's projections of the states", "program": "our DFT code", "known_error": "In our tests on 61 crystals, our DFT code and VASP agreed within 0.05 eV on a centre and 1 point on a share nine times in ten, but another choice of orbitals often changes a share by 10 to 60% of itself, and typically moves a centre by 0.1 eV, or by 0.3 for an early metal's d and 0.7 for a metal's p."}, "notes": ["Our DFT code projects the states on free atoms' orbitals, made orthogonal by Löwdin's method, and our own script averages over energy, so counts and shares are approximate.", "A shell's centre is the mean energy of the middle 80% of its filled states, over all its element's atoms, and its marks are the means around their 10% and 90% points. Its count includes its share of the bonds, so a formally empty shell has one too.", "Energies are from the Fermi level, and states are counted down to −12 eV, or −17 for Si 3p. A shell may have gaps between its marks, so its centre is a mean and needn't be a level. Weight in a distant band can pull a mark far out, and the centre too.", "Densities of states are of both spins, and are converged to about 5%, except beside narrow peaks and in dips. Those at the Fermi level are averaged over about 0.1 eV, so beside a steep edge they take in its tail.", "The rest of the states lies in shells that aren't named, such as most elements' outer s, or in no orbital, as between the atoms. Most metals' empty p shells aren't projected on, so their neighbours' counts and shares take in part of that weight."], "values": {"filled_shells": {"Pd 4d": {"electrons_per_atom": 9.4, "centre_eV": -3.9, "lower_mark_eV": -5.7, "upper_mark_eV": -2.2}, "Si 3p": {"electrons_per_atom": 3.0, "centre_eV": -4.36, "lower_mark_eV": -6.7, "upper_mark_eV": -0.9}}, "states_at_the_fermi_level_per_eV_per_atom": 0.28, "mean_states_per_eV_per_atom_in_ranges_from_the_fermi_level": {"−1.5 to 0 eV": 0.33, "−0.3 to 0 eV": 0.23, "0 to 0.3 eV": 0.27, "0 to 1.5 eV": 0.26}, "shares_at_the_fermi_level_percent": {"Si 3p": 37, "Pd 4d": 30, "the rest": 33}, "states_at_the_fermi_level_per_eV_per_atom_of_its_element": {"Pd 4d": 0.17, "Si 3p": 0.41}}, "structure": {"cell": {"a": 3.239, "b": 10.568, "c": 7.139}, "sites": [["Mg", "4c", 0, 0.0286, 0.25], ["Pd", "8f", 0, 0.3609, 0.0435], ["Si", "4c", 0, 0.7575, 0.25]], "relaxed_in": "r²SCAN", "starting_structure": "a calculated one from the Open Quantum Materials Database"}, "ground_state": {"method": "r²SCAN", "program": "our DFT code", "energy_above_hull_meV_per_atom": 0, "magnetic_order": "none"}, "notes_on_the_results": {"notes": ["Within 1.5 eV of the Fermi level the density of states, per eV and atom and averaged over about 0.1 eV, is highest (0.44) at −1.00 eV. Within 1.5 eV of the Fermi level it is lowest (0.20) at −0.25 eV."]}, "run_times": {"this_property": ["Our DFT code, r²SCAN single point with density of states (8 atoms, 605 k-points, 3,969-point k-mesh for the density of states): 26 s on 16 vCPUs (AMD EPYC)."]}}